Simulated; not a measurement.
{"formula": "TlCu2RuCl8", "space_group": "P-1", "property": "magnetic ground state among collinear orders", "method": {"name": "r²SCAN+U+rVV10 (U = 3 eV on Cu)", "program": "dft", "known_error": "It can choose the wrong order, or give one to a crystal that really has none, and on three antiferromagnets of divalent Cu in our tests, r²SCAN with a U made the strongest coupling 1.3 to 1.9 times the measured one. Its competing phases and elements may have used any of our builds. Put on one zero, their energies agreed within 0.13 meV per atom in nine of ten, but about one magnetic run in fifty ended in another state."}, "notes": ["The moments are spins alone, and a site's is that within a sphere whose radius is about 0.4 of its atom's shortest bond. That holds only a third to three quarters of a 4d or 5d ion's spin.", "A label such as Cl2 counts that element's sites, in the structure's order.", "The values with spin–orbit coupling rest on a further run, with no atom moved and the spins started along c. All the others leave it out.", "The magnetic orders were compared without spin–orbit coupling, which is strong on Ru, and can change which is lowest."], "caution": "Some of these results are doubtful; see the notes after them.", "structure": {"cell": {"a": 5.941, "b": 6.392, "c": 8.021, "alpha": 72.65, "beta": 80.69, "gamma": 84.79}, "sites": [["Tl", "1a", 0, 0, 0], ["Cu", "2i", 0.4754, 0.5236, 0.8091], ["Ru", "1g", 0, 0.5, 0.5], ["Cl", "2i", 0.0776, 0.5169, 0.7759], ["Cl", "2i", 0.1628, 0.8301, 0.3676], ["Cl", "2i", 0.3516, 0.3077, 0.4628], ["Cl", "2i", 0.5117, 0.7723, 0.9576]], "relaxed_in": "r²SCAN+U+rVV10 (U = 3 eV on Cu)", "starting_structure": "a calculated one from the Alexandria database"}, "values": {"magnetic_order": "antiferromagnetic", "kind_of_order_is_decided_in_this_method": false, "net_moment_μB_per_formula_unit": 0.0, "site_moments_μB": {"Cu": [0.3, -0.3], "Ru": [1.24, -1.24], "Cl2": [0.11, -0.11], "Cl3": [0.06, -0.06], "Cl4": [0.09, -0.09]}, "with_spin_orbit": {"sizes_of_spin_moments_μB": {"Cu": 0.3, "Ru": 1.23}}, "without_it_on_the_same_k_points": {"sizes_of_spin_moments_μB": {"Cu": 0.3, "Ru": 1.24}}, "list_of_orders": [{"order": "the ground state's order (spins opposed in none of the Ru–Ru pairs at 5.93 Å, all at 6.41 Å and none at 8.04 Å)", "energy_meV_per_magnetic_atom": -22}, {"order": "spins opposed in all of the Ru–Ru pairs at 5.93 Å, all at 6.41 Å and all at 8.04 Å", "energy_meV_per_magnetic_atom": -2.1}, {"order": "parallel spins", "energy_meV_per_magnetic_atom": 0}, {"order": "spins opposed in all of the Ru–Ru pairs at 5.93 Å, none at 6.41 Å and all at 8.04 Å", "energy_meV_per_magnetic_atom": 0.3}]}, "ground_state": {"method": "r²SCAN+U+rVV10", "program": "dft", "energy_above_hull_meV_per_atom": 47}, "notes_on_the_results": {"notes": ["A second start reached a lower form with another magnetic state, so the kind of order isn't decided.", "By their coarse meshes of k-points, the list's energies can be several meV off.", "Started from a learned potential's guess instead, DFT relaxes the crystal into another form, with space group P-1 and 24.07 Å³ per atom, which is 4 meV per atom lower. That form is ferromagnetic, with moments of up to 0.89 μB within atomic spheres.", "Spins are parallel out to 5.94 Å, and opposed in all of the Ru–Ru pairs at 6.39 Å and in none at 8.02 Å. The spins form alternating (010) layers, 6.1 Å apart.", "This is the lowest state found from 24 collinear starts. The list's distances and energies, per Ru, are from rougher runs with fewer k-points, on the structure relaxed from parallel spins. With the two compared states relaxed and with the full k-points, this state lies 23 meV per Ru below parallel spins. The list leaves out further states, from +13.4 up.", "The electrons with a U may settle in several states, and this is the lowest that a search found in this cell.", "The crystal has moments on Ru, which has no U, and in our tests on such compounds so narrow a gap in r²SCAN+U+rVV10 was typically a seventh of HSE06's."]}}